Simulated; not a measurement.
{"step": "(Cp)* → cyclo[CCHCHCHCH]* + H*", "covered_by": "Si*, 18 in the cell, or 16.1 a nm²", "abbreviations": {"Cp": "cyclopentadienyl, C5H5"}, "face": "CoSi₂(111)", "about": "Part of a network of reactions for the thermal atomic layer deposition of CoSi2 on itself. The slab was cut from the crystal at rev-vdW-DF2's lattice (a = 5.349 Å), and is 10.7 Å thick, with its lowest 50% of atoms held and Si outermost. In rev-vdW-DF2 it had the lowest surface energy of 18 endings of 9 low-index faces that aren't polar, each in its smallest cell, at chemical potentials midway between those of the film's equilibria with its two neighbouring solids. In rev-vdW-DF2's tests of this slab with Cl, CO and an adatom, a finer k-mesh than the energies' moved an energy of adsorption by up to 0.02 eV (1.6%), a wider cell (where the site was the same) by 0.01 eV (1.2%), and more held layers by 0.09 eV (7.5%), where the percentages are of those energies' mean size.", "method": "Plane-wave PAW DFT in our DFT code. rev-vdW-DF2 made the structures and vibrations, from starts that learned potentials proposed, and r²SCAN+rVV10, optB88-vdW and RPBE are single points on those structures. optB88-vdW is close kin to rev-vdW-DF2, so their agreement shows little. RPBE has no dispersion, so it binds large fragments too weakly, to the slab and to each other. A star marks what is adsorbed. Energies are electronic, with no zero-point energy unless they say so. PET-MAD ran with D3 dispersion. The slab is Co36Si72, with its lowest 54 atoms held, in a cell of 1.12 nm² by 32.5 Å, with a dipole correction. Its k-mesh is 2×2 shifted for structures and 3×3 shifted for energies, which are extrapolated from a Gaussian smearing of 0.2 eV. Each energy had a search for lower electronic states. rev-vdW-DF2's also tested for a magnet, and the other methods have spin only where it found one. In a bond or a structure the slab's atoms are marked (s) and the layer's (l), and z is from the slab's highest atom under the layer alone. Atoms count as bonded within 1.22 times the sum of their covalent radii plus 0.1 Å, and hollows of different stacking aren't told apart. Wavenumbers are with the slab held still, so by the reduced mass the stretch of a bond to one of its atoms is too low, by up to about half where that atom is much the lighter. The layer is held still too, so the stretch of a heavy atom's bond to one of its light atoms can be several times too low. The layer serves as the surface. Its atoms stay near their places in the lowest arrangement found in which all touch the slab, and none of the slab's moves by over about 1.8 Å. Each energy is taken against that layer alone. Whatever the equation names is added to the whole layer. Whether such a layer would form, or last at a process's temperature, isn't tested here. Each reactant and product is at its lowest found, in a cell of its own with the whole layer.", "the_layer_alone_in_rev-vdW-DF2": {"copies_by_their_bonds": {"Si to 1 Si": 9, "Si to 1 Co and 3 Si": 9}, "contacts_of_bonding_length_between_copies": {"Si–Si": 27}}, "search": "The learned potential PET-MAD began 18 scans and 40 guesses with the bonds half made, and refined the lowest. DFT tried 3 of its lowest paths, and a lower one may exist. Moves between sites are taken to be faster than the step.", "known_errors": ["Against 15 barriers of small molecules on Ru, Rh, Ir and NiAl, derived from measurements (three are those of functionals that match molecular beams, one of them RPBE), the mean absolute error was 0.41 eV (46% of the mean size) in rev-vdW-DF2, 0.50 (55%) in r²SCAN+rVV10, 0.35 (39%) in optB88-vdW and 0.16 (18%) in RPBE. On average rev-vdW-DF2 put the 7 from the gas 0.56 eV (77%) too low, the 5 splittings on the surface 0.29 eV (31%) too low and the 3 recombinations 0.28 eV (22%) too high. In rev-vdW-DF2, 29 differences between them of over 0.2 eV (0.87 on average) were 58% off, and 86% had the right sign. So rev-vdW-DF2 missed our pass mark (0.2 eV and 25%, with differences under 50% off and 85% right in sign). RPBE met it. Trends between faces are barely tested. No measured case had a halogen, a precursor or a large ligand, or was on Mo or a silicide.", "That check is of clean faces. Among spectators only two values were checked, water's binding among O on Ru and CO's barrier to burning among O on Rh (with 0.44 of a layer, against the measured 0.5), and the mean absolute error was 0.18 eV (20% of the mean size) in rev-vdW-DF2, 0.33 (37%) in r²SCAN+rVV10, 0.18 (21%) in optB88-vdW and 0.27 (30%) in RPBE. These are too few for a pass.", "A lower arrangement may exist. A fragment that is no step's reactant has seldom had such a start.", "Of 161 random states and tops on covered faces, a search twice as long from another seed found one lower by over 0.1 eV for 29 (18%), by 1.12 eV at most, and only a higher one for 25. It found one for 1 of the 2 that had none.", "In 14 random cases with no spin in the narrower cells, VASP's r²SCAN+rVV10 gave the saddles' heights over their two ends within 0.008 eV of this program's on average (1.0% of their mean size), and 0.04 eV at worst."], "outcome": "The top is a saddle that was converged on DFT's forces, with a negative curvature along its mode. DFT relaxations from its two sides gave the structures before and after it. Those could stop at 0.05 eV/Å, so either may be a shelf and no true minimum.", "top_above_the_reactants_eV": {"covered": {"rev-vdW-DF2": 1.54, "r²SCAN+rVV10": 1.64, "optB88-vdW": 1.57, "RPBE": 1.38, "range": "0.26 eV, 17% of their mean size (0.10 eV without RPBE)"}, "clean": {"rev-vdW-DF2": 0.85, "r²SCAN+rVV10": 0.95, "optB88-vdW": 0.81, "RPBE": 0.66}}, "top_above_the_products_eV": {"covered": {"rev-vdW-DF2": 1.18, "r²SCAN+rVV10": 1.27, "optB88-vdW": 1.27, "RPBE": 1.15, "range": "0.12 eV, 10% of their mean size (0.09 eV without RPBE)"}, "clean": {"rev-vdW-DF2": 0.96, "r²SCAN+rVV10": 1.09, "optB88-vdW": 0.95, "RPBE": 0.81}}, "reaction_energy_eV": {"covered": {"rev-vdW-DF2": 0.36, "r²SCAN+rVV10": 0.37, "optB88-vdW": 0.29, "RPBE": 0.23, "range": "0.14 eV, 45% of their mean size (0.08 eV without RPBE)", "signs": "agree"}, "clean": {"rev-vdW-DF2": -0.11, "r²SCAN+rVV10": -0.14, "optB88-vdW": -0.13, "RPBE": -0.15}}, "rise_of_the_top_from_the_clean_face_eV": {"rev-vdW-DF2": 0.4, "r²SCAN+rVV10": 0.41, "optB88-vdW": 0.36, "RPBE": 0.36, "range": "0.05 eV, 13% of their mean size (0.05 eV without RPBE)", "signs": "agree"}, "rates": {"about": "By transition-state theory, at kT/h over the highest in free energy of the top and the two sides, with no tunnelling, diffusion or count of equivalent paths. Where two fragments meet, a constant is per site, and is to be multiplied by both coverages. The adsorbate's atoms vibrate harmonically on a rigid slab, with imaginary modes and those under 50 cm⁻¹ raised to that, which understates the entropy of what is loosely bound. They leave out the layer's own vibrations and the entropy of its arrangements.", "°C": [200, 300, 400], "forward": {"rev-vdW-DF2_zero_point_change_to_the_top_eV": -0.2, "rev-vdW-DF2_prefactor_over_the_top_at_300_°C_per_s": "3.4e+13", "log10_rate_constant_per_s": {"rev-vdW-DF2": [-0.8, 1.8, 3.6], "r²SCAN+rVV10": [-1.9, 0.9, 2.9], "optB88-vdW": [-1.1, 1.5, 3.4], "RPBE": [0.8, 3.1, 4.8], "range": [2.7, 2.2, 1.9], "range_without_RPBE": [1.1, 0.9, 0.7]}}, "backward": {"rev-vdW-DF2_zero_point_change_to_the_top_eV": -0.09, "rev-vdW-DF2_prefactor_over_the_top_at_300_°C_per_s": "4.6e+12", "log10_rate_constant_per_s": {"rev-vdW-DF2": [1.0, 3.1, 4.5], "r²SCAN+rVV10": [0.0, 2.3, 3.8], "optB88-vdW": [0.0, 2.2, 3.8], "RPBE": [1.3, 3.3, 4.7], "range": [1.3, 1.1, 0.9], "range_without_RPBE": [1.0, 0.9, 0.7]}}}, "in_rev-vdW-DF2": {"apart": {"(Cp)*": "C to 1 Si (×3)", "cyclo[CCHCHCHCH]*": "C to 1 Si (×2)", "H*": "H to 1 Si"}, "along_the_path": {"before": {"eV_against_the_top_on_the_structures_mesh": -0.15, "parting_C9–H10_Å": 1.15, "bonded": "C to 1 Si (×2)"}, "top": {"eV_against_the_top_on_the_structures_mesh": 0.0, "parting_C9–H10_Å": 1.42, "bonded": "C to 1 Si (×2); H to 1 Si"}, "after": {"eV_against_the_top_on_the_structures_mesh": -1.12, "parting_C9–H10_Å": 3.3, "bonded": "C to 1 Si (×2); H to 1 Si"}}, "at_the_top": {"bonds_to_the_slab_Å": {"C1–Si(l)": [1.97], "C9–Si(l)": [1.94], "H10–Si(l)": [1.81]}, "own_bonds_Å": {"C1–C3": 1.47, "C3–C5": 1.38, "C5–C7": 1.42, "C1–C9": 1.54, "C7–C9": 1.42}, "bader_charge_e": -1.11, "bader_charges_e": {"C1": -0.58, "C3": -0.03, "C5": -0.02, "C7": -0.01, "C9": -0.67}, "work_function_eV": {"the_layer_alone": 5.13, "with_it": 4.19}, "wavenumbers_cm-1": "956i 81 130 181 261 275 310 532 599 730 787 815 822 914 925 953 981 1020 1032 1068 1084 1111 1189 1328 1378 1464 2697 3104 3115 3130", "structure_Å": "C1 0.00 0.00 4.22; H2 -0.91 -0.66 4.22; C3 0.11 0.56 5.58; H4 -0.54 1.34 5.97; C5 1.07 -0.13 6.29; H6 1.32 0.03 7.34; C7 1.69 -1.09 5.45; H8 2.50 -1.75 5.74; C9 1.21 -0.95 4.12; H10 2.23 -0.05 3.69; Si(l) -0.42 0.93 2.54; Si(l) 1.34 -2.10 2.56; Si(l) 3.23 0.96 2.57"}}, "run_times": ["a search for a fragment's layers with the learned potential PET-MAD (134 atoms): 4,875 s on 16 vCPUs (AMD EPYC).", "anneals by molecular dynamics, and relaxations with a learned potential, and not DFT (126 atoms): 145 s on one shared H100.", "relaxations with a learned potential, and not DFT (126 atoms): 2 s on one shared H100.", "rev-vdW-DF2 relaxation of a slab in our DFT code, 3 runs (126 atoms): 55 to 87 s each on 16 vCPUs (AMD EPYC).", "rev-vdW-DF2 single point on a slab in our DFT code, with a search for lower electronic states, 4 runs (126 to 136 atoms): 41 to 482 s each on 16 vCPUs (AMD EPYC).", "a search for a fragment's poses with the learned potential PET-MAD (136 atoms): 916 s on 16 vCPUs (Intel Xeon).", "a search for a step's saddles with the learned potential PET-MAD (136 atoms): 985 s on 16 vCPUs (Intel Xeon).", "rev-vdW-DF2 search for a saddle and its ends in our DFT code, with the learned potential PET-MAD choosing the steps (136 atoms): 1,298 s on 16 vCPUs (AMD EPYC).", "r²SCAN+rVV10 single point on a slab in our DFT code, with a search for lower electronic states, 2 runs (126 to 136 atoms): 241 to 258 s each on 16 vCPUs (AMD EPYC).", "optB88-vdW single point on a slab in our DFT code, with a search for lower electronic states, 2 runs (126 to 136 atoms): 83 s each on 16 vCPUs (AMD EPYC).", "RPBE single point on a slab in our DFT code, with a search for lower electronic states, 2 runs (126 to 136 atoms): 52 to 68 s each on 16 vCPUs (AMD EPYC).", "rev-vdW-DF2 force constants of an adsorbate by finite differences in our DFT code, 2 runs (136 atoms): 743 to 886 s each on 16 vCPUs (AMD EPYC, Intel Xeon)."]}